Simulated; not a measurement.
{"formula": "KNa2P3O9", "space_group": "P-1", "property": "point defect", "of": {"defect": "Na on K's site"}, "method": {"name": "r²SCAN supercell at one k-point, searched from several starting structures in PBEsol, corrected for its size, and set against HSE06's band edges", "program": "VASP 6.6.1, with our DFT code for the band edges and the permittivity, and pydefect 0.10.1 for the correction"}, "notes": ["Charges from +2 to −2 were calculated, in a supercell of 90 atoms whose images lie 10.8 Å apart. There, at one mean-value k-point, away from Γ, VASP relaxed 15 defect structures with PBEsol, and then, with r²SCAN, the best at each charge that the defect held. A relaxation stops, often at its first step in the second functional, once it is predicted to gain under 4 meV more in the first or 8 meV in the second, and that gain is counted. One that runs out of steps may have up to 50 meV left. The size correction (after Kumagai and Oba) uses a static permittivity of 5.4 to 6.7 by axis.", "O₂ is taken as no richer than at 1000 K and 1 bar, and all else is at 0 K.", "An electron that might trap itself beside it wasn't sought. Only the nearest neighbours are listed, so longer bonds may be left out. HSE06 often makes so wide a gap too narrow, by a few tenths of an eV or, in the widest, by over 2 eV, so levels may lie further from one edge or both than is given, and one just inside the true gap may be missed. The edges' error also passes into the formation energies of charged states, and of those with a shallow or localised carrier.", "The remaining notes are on the crystal's structure and ground state.", "The gap in r²SCAN is typically 20 to 30% too narrow, by our tests."], "caution": "Some of these results are doubtful; see the notes after them.", "values": {"host_band_gap_eV": 7.16, "stable_charges": [0], "transition_levels": [], "formation_energy_with_fermi_level_at_valence_band_top_eV": {"0": 0.2}, "formation_energy_with_fermi_level_in_mid_gap_eV": 0.2, "growth_for_these_energies": {"favours_the_defect": "most", "chemical_potentials_from_elements_at_0_K_eV": {"Na": -3.22, "K": -3.45}, "in_equilibrium_with": ["solid NaPO₃ from the Materials Project", "solid KNaP₂O₆ (structure by analogy)"]}}, "structure": {"cell": {"a": 6.728, "b": 6.878, "c": 9.449, "alpha": 86.91, "beta": 70.04, "gamma": 75.55}, "sites": [["K", "2i", 0.1588, 0.4648, 0.1628], ["Na", "2i", 0.2274, 0.9273, 0.8294], ["Na", "2i", 0.2851, 0.2166, 0.4869], ["P", "2i", 0.237, 0.7448, 0.4763], ["P", "2i", 0.2931, 0.9547, 0.1942], ["P", "2i", 0.3746, 0.3877, 0.7811], ["O", "2i", 0.0623, 0.6496, 0.5671], ["O", "2i", 0.1492, 0.8723, 0.3503], ["O", "2i", 0.1576, 0.0042, 0.0963], ["O", "2i", 0.248, 0.2659, 0.7386], ["O", "2i", 0.2583, 0.5785, 0.8697], ["O", "2i", 0.3326, 0.867, 0.548], ["O", "2i", 0.3943, 0.1067, 0.2294], ["O", "2i", 0.4317, 0.5682, 0.3662], ["O", "2i", 0.479, 0.7483, 0.1264]], "relaxed_in": "r²SCAN", "starting_structure": "a measured one from the Crystallography Open Database"}, "ground_state": {"method": "r²SCAN", "program": "our DFT code", "energy_above_hull_meV_per_atom": 1, "magnetic_order": "none"}, "notes_on_the_results": {"notes": ["Aligned by the mean electrostatic potential, HSE06's valence-band top lies 0.84 eV below r²SCAN's, and its conduction-band bottom 0.29 eV above r²SCAN's, whose gap is 6.02 eV with the supercell's settings. Unless it is said below, a deep level stays put while those edges move, so its depth changes by that edge's shift.", "At a charge of 0, it has 7 O at 2.34 to 3.19 Å, where K had 7 O at 2.67 to 3.17 Å (of which 1 O is now 3.75 Å away), and lies 0.6 Å off the site. At a charge of +1 the defect has the localised hole. It is shared by two O, which close from 2.57 to 2.37 Å and hold 53% and 39% of its orbital.", "These energies put the crystal 1 meV per atom above its competing phases of other formulas, which is within the functional's error, so it is taken as level with them, which narrows the chemical potentials' range or fixes them.", "The following capture's numbers are only for information, and aren't settled, since the energy of one of its two charges isn't. At a charge of +1 the defect can capture an electron from the conduction-band bottom, which frees 5.89 eV. The atoms then move, by 3.6 amu^½ Å in mass-weighted distance, and give 1.58 eV to phonons, so the emission peaks at 4.30 eV. Of that relaxation, 0.46 eV is the correction for the cell's size, mostly for the ions' polarisation beyond it. The motion and its forces are only those within the cell. By the forces that set off that motion, the phonons' mean energy is 79 meV, and so the Huang–Rhys factor is 20. That makes the band 0.83 eV wide at half its height in the cold, and 0.87 eV at 300 K. The two states' parabolas cross 2.9 eV up, which is the classical barrier to capture without light. Any error in HSE06's gap passes into these energies.", "A hole traps itself beside it by 1.27 eV, and in the perfect crystal by 1.23 eV, so the defect hardly binds it, and the energy and levels at a charge of +1 aren't counted.", "These numbers aren't settled, and are only for information. With the Fermi level at the valence-band top, the formation energy came out at −1.07 eV at a charge of +1. A localised carrier's energy is from an orbital of the distorted cell without it, and moves with its band edge from r²SCAN to HSE06. Counted from the valence-band top, the runs put the level (+1/0) at 1.27 eV."], "on_the_method": {"known_error": "This sort of defect wasn't checked systematically, but donors' levels deeper than 0.1 eV were 0.4 eV from measured ones on average, and anion vacancies' 0.6 eV; formation energies were 0.5 eV off for Schottky and Frenkel pairs, nearly all in halides, and a like calculation of neutral oxygen vacancies was 0.8 eV off."}}, "run_times": {"this_property": ["Our DFT code, r²SCAN single point (30 atoms, 24 k-points): 23 s on 4 vCPUs (AMD EPYC).", "Our DFT code, HSE06 single point with band energies (30 atoms, 18 k-points, bands at 3 k-points): 2.1 min on 16 vCPUs (AMD EPYC).", "Our DFT code, r²SCAN single point with band energies (30 atoms, 60 k-points, bands at 4 k-points): 13 s on 16 vCPUs (AMD EPYC).", "Our DFT code, r²SCAN DFPT Γ-point phonons, permittivity and Born charges with their ground state (30 atoms, 24 k-points, further k-points of its own for the field's response): 87 s on 16 vCPUs (AMD EPYC).", "pydefect, finite-size charge corrections, 21 runs: 2 to 3 s each on 4 vCPUs, summing to 50 s.", "Its runs, timed or not, include those on the perfect crystal, and any on an element, but not those behind its hull of competing phases."]}}